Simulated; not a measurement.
{"material": "amorphous As₁₉Ge₆Se₇₅", "nominal_atomic_percent": {"As": 19.0, "Ge": 6.0, "Se": 75.0}, "how_its_cells_were_made": "A learned potential (a NEP) cooled 6 melts of about 100 atoms (starting temperature 1200 K) at 0.7 K/ps, under 0.3 GPa, and another, PET-MAD, annealed them. VASP, in r²SCAN+rVV10 without spin, then relaxed each glass's atoms and volume at 0 K. The melts were cooled under a load, which was chosen to bring six trial glasses near their measured densities. So fast a quench leaves more disorder than a real glass has, and the composition may really crystallise or unmix.", "cell": "Number 5 of 6. One cell's values scatter about the glass's.", "atoms_in_the_cell": {"As": 18, "Ge": 6, "Se": 73}, "structure": {"method": "A learned potential's quench, last relaxed in r²SCAN+rVV10 by our DFT code.", "cubic_cell_side_angstrom": 14.176, "positions_angstrom": {"As": [[0.97, 3.2, 5.8], [12.18, 1.08, 2.11], [10.53, 5.45, 0.96], [8.51, 10.44, 8.62], [9.58, 9.26, 0.35], [1.68, 14.05, 6.67], [7.11, 5.72, 1.02], [12.87, 10.23, 2.2], [3.64, 9.27, 11.7], [6.27, 3.15, 3.48], [11.15, 6.11, 10.72], [1.87, 9.16, 8.58], [13.6, 5.49, 12.65], [8.98, 0.94, 3.99], [6.44, 8.55, 10.07], [9.88, 6.46, 7.61], [13.82, 1.24, 13.18], [10.36, 2.23, 10.88]], "Ge": [[2.52, 3.46, 12.55], [11.99, 13.17, 11.33], [6.41, 3.31, 6.61], [1.26, 11.05, 4.76], [6.11, 0.04, 8.34], [8.1, 4.26, 9.46]], "Se": [[8.64, 4.09, 0.19], [9.78, 0.52, 1.78], [4.56, 2.79, 5.2], [1.98, 9.17, 0.98], [0.92, 7.4, 7.19], [2.32, 3.52, 2.55], [1.58, 12.59, 3.0], [5.85, 7.04, 13.55], [11.03, 12.94, 9.18], [12.25, 4.01, 14.03], [8.25, 7.02, 2.45], [4.85, 10.36, 9.95], [7.94, 2.39, 10.88], [8.35, 9.68, 10.97], [4.9, 3.42, 12.56], [13.9, 9.88, 9.43], [3.28, 10.03, 5.58], [10.53, 0.49, 12.51], [0.02, 1.53, 7.27], [5.82, 12.85, 11.93], [5.16, 4.78, 2.0], [12.5, 13.93, 4.07], [5.35, 1.07, 0.73], [13.35, 13.7, 0.69], [2.82, 6.09, 6.79], [7.32, 13.18, 10.2], [9.63, 9.13, 5.59], [5.29, 13.57, 2.49], [5.9, 10.31, 0.7], [1.98, 10.97, 11.97], [8.05, 12.26, 6.41], [6.94, 0.08, 13.58], [2.72, 13.45, 8.77], [12.08, 6.46, 8.52], [8.71, 6.21, 10.65], [7.61, 4.52, 4.96], [12.32, 11.21, 12.61], [3.43, 14.01, 3.73], [10.8, 4.18, 2.98], [2.47, 11.3, 0.07], [7.19, 8.63, 7.76], [0.72, 2.17, 3.66], [13.89, 8.76, 0.59], [10.54, 6.95, 5.34], [13.83, 9.35, 4.24], [3.58, 6.5, 4.62], [13.0, 5.09, 3.39], [1.65, 5.43, 13.57], [4.97, 10.51, 4.09], [11.35, 8.41, 11.46], [13.22, 4.83, 5.67], [5.91, 4.64, 8.53], [8.05, 10.69, 1.6], [5.71, 12.4, 6.84], [4.98, 8.88, 2.29], [1.92, 5.78, 3.13], [2.04, 1.4, 13.6], [10.66, 9.9, 7.53], [2.51, 7.64, 10.33], [1.81, 3.67, 10.29], [9.68, 4.01, 7.69], [11.04, 1.09, 8.84], [13.75, 3.71, 10.95], [8.57, 12.74, 4.16], [11.0, 8.69, 2.26], [7.71, 1.42, 7.22], [13.7, 8.2, 11.14], [0.26, 12.1, 6.7], [4.12, 1.16, 9.0], [11.06, 1.17, 5.25], [14.16, 14.07, 11.21], [5.46, 5.54, 11.75], [10.32, 11.47, 13.92]]}}, "density": {"method": "The volume that VASP's r²SCAN+rVV10 gave after the learned potential's quench.", "known_error": "It was about 4% under the measured density in 32 chalcogenide glasses and films.", "g_per_cm3": 4.4}, "thermal_conductivity": {"method": "Calculated by the harmonic theory of Allen and Feldman, in r²SCAN+rVV10 without spin, by our plane-wave PAW DFT code. That relaxed the cell's atoms again at its volume, to 0.003 eV/Å, and found its force constants by perturbation theory, at 300 eV and Γ. They were interpolated to 4×4×4 wavevectors, with the long-ranged forces of the Born charges. A mode's diffusivity sums its couplings to the others by the heat flux, and we gave that sum's delta function a Gaussian's standard deviation of 0.38 meV, which is four spacings of the lower half of the modes. The modes have Bose–Einstein statistics, and the structure is frozen at every temperature. Anharmonicity, the long free paths of sound waves, any electrons' heat and a film's interfaces are left out.", "known_error": "It usually reads low, and it failed its check on changes. For about 35 chalcogenide glasses and films at room temperature, it gave a median of about 0.75 of the measured value, and 0.6 to 1.15 for eight in ten. Most bulk selenides read about 0.7, as did Ge₂Sb₂Te₅, the best-measured film, while one laboratory's films and two Te-rich glasses mostly read high. It followed the changes among bulk Ge–Ga–Se glasses, but among like tellurides it did worse than assuming none. Other temperatures are unchecked, and many such glasses soften or crystallise below 600 K.", "cautions": ["Some of these results are doubtful; see the notes after them."], "at_300_k_w_per_m_k": 0.148, "along_x_y_and_z_at_300_k_w_per_m_k": [0.174, 0.132, 0.138], "by_temperature_w_per_m_k": {"100 K": 0.134, "150 K": 0.142, "200 K": 0.145, "250 K": 0.147, "300 K": 0.148, "400 K": 0.149, "500 K": 0.149, "600 K": 0.15}, "notes_on_the_results": {"cautions": ["In this cell, some interpolated modes away from Γ are imaginary, and are left out.", "It had an imaginary mode of 5.0 cm⁻¹ at Γ, and was pushed along that and relaxed again."]}}, "dielectric_response": {"method": "Perturbation theory in r²SCAN+rVV10 by our DFT code, on one shifted k-point, with the ions' part from the harmonic modes at Γ. One soft mode can dominate that part in a cell.", "known_error": "These weren't checked against measurements, and defect levels in a quenched cell's gap can inflate them. In 99 chalcogenide cells the electronic constant was a median 6% above that of a method in VASP, and the static one 9%.", "electronic_dielectric_constant": 8.03, "static_dielectric_constant": 10.7, "mean_born_charges_e": {"As": 1.71, "Ge": 2.49, "Se": -0.63}}, "run_times": ["r²SCAN+rVV10 relaxation, perturbation theory with a field and Allen–Feldman sums in our DFT code (97 atoms): 1,986 s on 16 vCPUs (AMD EPYC)."]}